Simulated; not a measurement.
{"subject": "A step of wet etching: the Si–Si bond of SiF₃–SiH₃, attacked in water by water, helped by NH₃, with 3 further water molecules", "context": "The cluster is a free molecule that stands for one site of silicon, with no lattice to hold it. The etchant is met in ammonia and the SC-1 clean. Clusters and etchants are crossed systematically, so this needn't be a workable etch, and one step's rate isn't a film's etch rate.", "cluster_smiles": "F[Si:1](F)(F)[SiH3:2]", "etchant_smiles": "[OH2:3].N", "numbered_atoms": "1 is the centre, 2 leaves it, and 3 or an atom like it attacks. Protons on N, O, S and halogens are free to move, so the names are of the starting forms.", "total_charge": 0, "method": {"search": "A learned potential (OrbMol-v2), with a correction for the solvent that we fitted to DFT, searched at random for the complexes, intermediates and saddles, with protons passing directly or by way of the other molecules. It kept only paths on which the named etchant breaks the named bond, though a water may bind the centre too, and which leave the cluster's other bonds whole. So an attack by another of the molecules, on another bond or on a capping group may be faster. Most of that search ran on a quicker network that we taught to copy the potential, which then refined the lowest. All structures are closed shells, so no path by way of radicals, or of the solid's own electrons and holes, was searched.", "structures_and_vibrations": "B3LYP-D4 in PySCF, in a C-PCM continuum of water with SMD's radii (but at least 2 Å for metals), then converged the lowest candidates, followed each saddle downhill to both its ends by relaxations in short steps, and gave the vibrations, by differences of its forces. Its basis is def2-SVP on H to F, and def2-TZVP on heavier atoms without the main groups' f functions, with diffuse functions on N, chalcogens and halogens. Every structure, vibration and energy here is from DFT or beyond. ", "energies": "Final energies are single points by PySCF, in the def2-TZVPD basis with density fitting, in SMD's continuum of water at 25 °C, with SMD18's radii for Br and I and at least 2 Å for each metal. Elements past Kr have def2's scalar-relativistic core potentials, and there is no other relativity, no spin–orbit coupling and no counterpoise correction. The second continuum is C-PCM, with 1.2 times the van der Waals radii (1.32 Å for H, and at least 2.4 Å for metals) and no surface tensions. The values in a vacuum are on the same structures. There most ions with two or more negative charges don't bind their last electrons, which only the basis holds in. CCSD(T) is a composite estimate of its basis limit in a vacuum, with ωB97M-V's solvation energy added: Hartree–Fock in quadruple zeta, MP2's correlation extrapolated from triple and quadruple zeta (both by PySCF), and Psi4's DLPNO-CCSD(T) less its local MP2 in triple zeta, with its normal cut-offs, but for a tight one on pairs and looser ones on triples. The bases are jun-cc-pV(n+d)Z for H, B to F and Al to Cl, cc-pwCVnZ for the d block, and aug-cc-pwCVnZ less its highest diffuse shell for the heavier p block, with core potentials from Cu on. The d block's outer cores and the heavier p block's d shells are correlated, and other cores are frozen. On 14 small reactions of ours, the local approximation was 0.014 eV (0.6% of their mean size) from canonical CCSD(T) on average, and at most 0.04 eV (3%), and bound every complex a little too weakly.", "charges_and_bond_orders": "Charges, Wiberg's bond orders (both in intrinsic atomic orbitals) and frontier levels are ωB97M-V's in SMD. Atoms are numbered by their lines in that point's own structure, and angles are in degrees.", "free_energies": "A free energy adds to each method's energy the zero-point and thermal terms of a rigid rotor and harmonic oscillator, with Grimme's free-rotor entropy for soft modes, at 1 mol/L. Each state is the lowest arrangement that was found for it, with no symmetry number or entropy of conformers, so values are for one bond. Changes of conformer and of hydrogen bonds, the moves of protons away from an intermediate's centre or within the reactants' and products' complexes, and a metal's uptake of water are all taken to be fast.", "barriers_and_rates": "The barrier is the largest rise in free energy along the path, from the separate reactants, their complex, or any intermediate that is reached before that rise's top. B3LYP-D4, with estimated thermal terms, judges which minima off the path are so reached. But where such a minimum seemed deep enough to raise the barrier, and its way in lay within about 30 kJ/mol of that top, ωB97M-V at 25 °C settles it for all methods. Every method's barrier is along the path that is lowest by ωB97M-V, which needn't be its own lowest. Rates are Eyring's, with no tunnelling or recrossing. The continuum is that of pure water at 25 °C at every temperature, which is a rough stand-in for a hot or concentrated bath, and its own entropy is counted in the energy. Bringing molecules together costs a gas's entropy here, so a barrier from the separate reactants probably grows too fast with temperature, by roughly 15 kJ/mol in 100 K, and these rates give no reliable activation energy."}, "known_errors": "These calculations missed their check against measurements, in every method. On 31 measured rates of molecules in water, ωB97M-V's barriers are 13 kJ/mol (17%) off on average, which is over a hundredfold in rate. It orders 49 of 53 clearly different pairs of molecules' rates rightly, but its differences are about as far off as the measured ones are large. Against 19 etch rates of Si, Ge and their compounds, each taken as one site's barrier, it's 27 kJ/mol (30%) off, and orders only 16 of 21 clear pairs rightly, so it doesn't predict selectivities. Its 22 activation energies are 30 kJ/mol (51%) too low on average. No molecule tested an oxidation, fluoride's attack on Si, or any bond of Si or Ge but Si–O, and nothing tested HfO₂, ZrO₂, a low-k film or any III–V compound but AlN. For Si–Si and Si–H bonds, ωB97M-V's barriers are 4 kJ/mol (5%) off on average against five etch rates of silicon, in baths with no oxidant. Water's own path also runs in such a bath, so a barrier above water's doesn't mean that this etchant slows the step. In our own tests, three new searches in place of the one, with an earlier and less thorough way of following them up, moved 102 barriers by 4 kJ/mol (6%) on average, 13 of them by over 10, and by at most 26. Converging and vibrating the structures again in a triple-zeta basis on every atom moved 21 smaller cases' barriers by 1.2 kJ/mol (1.4%) on average, and by at most 4. The forces leave out the grid's response. Adding it, on a finer grid, moved 34 structures' free energies by 0.3 kJ/mol on average (0.4% of a typical barrier), and by at most 3.", "separate_reactants": {"about": "The zero of every level is the cluster alone at 1 mol/L, and the etchant together with its waters at 1 mol/L, each in the continuum.", "cluster": {"centre": "Si2", "centre's_charge": 1.7, "centre's_neighbours": [{"atoms": "Si2–Si5", "group": "SiH₃, which leaves", "length_ang": 2.333, "bond_order": 0.93, "charge": 0.36}, {"atoms": "Si2–F1", "group": "F", "length_ang": 1.603, "bond_order": 0.65, "charge": -0.58, "hydrogen_bonds_accepted": 0, "angle_from_the_leaving_atom": 114}, {"atoms": "Si2–F3", "group": "F", "length_ang": 1.603, "bond_order": 0.65, "charge": -0.58, "hydrogen_bonds_accepted": 0, "angle_from_the_leaving_atom": 114}, {"atoms": "Si2–F4", "group": "F", "length_ang": 1.603, "bond_order": 0.65, "charge": -0.58, "hydrogen_bonds_accepted": 0, "angle_from_the_leaving_atom": 114}], "highest_filled_eV": -11.341, "lowest_empty_eV": 0.839}, "etchant_with_its_waters": {"molecules": "NH₃ + 4 H₂O", "highest_filled_eV": -10.638, "imaginary_modes_counted_as_real_per_cm": ["34i"]}}, "mechanism": "associative: the centre takes a new group, and the bond breaks afterwards", "lowest_path_found": [{"point": "the reactants' complex", "molecules": "Si₂H₃F₃ + NH₃ + 4 H₂O", "free_energy_at_25_C_kJ_per_mol": {"ωB97M-V": 24.9, "PBE0-D3(BJ)": 31.7, "r²SCAN-D4": 24.4, "LC-ωPBE-D3(BJ)": 29.0, "CCSD(T)": 32.6, "ωB97M-V in C-PCM": 23.6}, "energy_without_thermal_terms_by_ωB97M-V_kJ_per_mol": -30.4, "centre": "Si2", "centre's_charge": 1.65, "centre's_neighbours": [{"atoms": "Si2–Si5", "group": "SiH₃, which leaves", "length_ang": 2.317, "bond_order": 0.94, "charge": 0.36}, {"atoms": "Si2–F1", "group": "F", "length_ang": 1.62, "bond_order": 0.62, "charge": -0.59, "hydrogen_bonds_accepted": 0, "angle_from_the_leaving_atom": 111}, {"atoms": "Si2–F3", "group": "F", "length_ang": 1.614, "bond_order": 0.62, "charge": -0.59, "hydrogen_bonds_accepted": 0, "angle_from_the_leaving_atom": 114}, {"atoms": "Si2–F4", "group": "F", "length_ang": 1.605, "bond_order": 0.64, "charge": -0.58, "hydrogen_bonds_accepted": 0, "angle_from_the_leaving_atom": 121}], "imaginary_modes_counted_as_real_per_cm": ["2i"]}, {"point": "saddle 1", "what": "Between the two ends of its descents, Si2–O10 forms, H15 moves from O6 to N7 and H24 moves from O10 to O6.", "unstable_mode_per_cm": "126i", "that_mode_mostly_changes": ["Si2–O10"], "free_energy_at_25_C_kJ_per_mol": {"ωB97M-V": 29.6, "PBE0-D3(BJ)": 31.1, "r²SCAN-D4": 25.9, "LC-ωPBE-D3(BJ)": 31.4, "CCSD(T)": 38.4, "ωB97M-V in C-PCM": 33.2}, "energy_without_thermal_terms_by_ωB97M-V_kJ_per_mol": -31.2, "centre": "Si2", "centre's_charge": 1.65, "centre's_neighbours": [{"atoms": "Si2–Si5", "group": "SiH₃, which leaves", "length_ang": 2.331, "bond_order": 0.93, "charge": 0.34}, {"atoms": "Si2–F1", "group": "F", "length_ang": 1.615, "bond_order": 0.63, "charge": -0.58, "hydrogen_bonds_accepted": 0, "angle_from_the_leaving_atom": 120}, {"atoms": "Si2–F3", "group": "F", "length_ang": 1.615, "bond_order": 0.62, "charge": -0.58, "hydrogen_bonds_accepted": 0, "angle_from_the_leaving_atom": 122}, {"atoms": "Si2–F4", "group": "F", "length_ang": 1.646, "bond_order": 0.58, "charge": -0.61, "hydrogen_bonds_accepted": 0, "angle_from_the_leaving_atom": 102}, {"atoms": "Si2–O10", "group": "OH₂", "length_ang": 2.257, "bond_order": 0.22, "charge": -0.73, "hydrogen_bonds_accepted": 1, "angle_from_the_leaving_atom": 83}], "other_changing_bonds": [{"atoms": "O6–H24", "length_ang": 1.564, "bond_order": 0.18}, {"atoms": "O10–H24", "length_ang": 1.023, "bond_order": 0.66}]}, {"point": "intermediate 1", "what": "an adduct", "molecules": "Si₂H₄OF₃⁻ + NH₄⁺ + 3 H₂O", "free_energy_at_25_C_kJ_per_mol": {"ωB97M-V": -31.3, "PBE0-D3(BJ)": -28.7, "r²SCAN-D4": -36.4, "LC-ωPBE-D3(BJ)": -32.8, "CCSD(T)": -19.2, "ωB97M-V in C-PCM": -26.0}, "energy_without_thermal_terms_by_ωB97M-V_kJ_per_mol": -103.9, "centre": "Si2", "centre's_charge": 1.62, "centre's_neighbours": [{"atoms": "Si2–Si5", "group": "SiH₃, which leaves", "length_ang": 2.347, "bond_order": 0.89, "charge": 0.28}, {"atoms": "Si2–F1", "group": "F", "length_ang": 1.783, "bond_order": 0.43, "charge": -0.64, "hydrogen_bonds_accepted": 1, "angle_from_the_leaving_atom": 87}, {"atoms": "Si2–F3", "group": "F", "length_ang": 1.655, "bond_order": 0.58, "charge": -0.61, "hydrogen_bonds_accepted": 0, "angle_from_the_leaving_atom": 121}, {"atoms": "Si2–F4", "group": "F", "length_ang": 1.709, "bond_order": 0.49, "charge": -0.66, "hydrogen_bonds_accepted": 0, "angle_from_the_leaving_atom": 94}, {"atoms": "Si2–O8", "group": "OH", "length_ang": 1.668, "bond_order": 0.72, "charge": -0.9, "hydrogen_bonds_accepted": 1, "angle_from_the_leaving_atom": 125}]}, {"point": "saddle 2", "what": "Between the two ends of its descents, Si2–Si5 breaks.", "unstable_mode_per_cm": "119i", "that_mode_mostly_changes": ["Si2–Si5"], "free_energy_at_25_C_kJ_per_mol": {"ωB97M-V": 43.3, "PBE0-D3(BJ)": 44.2, "r²SCAN-D4": 35.5, "LC-ωPBE-D3(BJ)": 58.3, "CCSD(T)": 56.2, "ωB97M-V in C-PCM": 47.9}, "energy_without_thermal_terms_by_ωB97M-V_kJ_per_mol": -17.2, "centre": "Si2", "centre's_charge": 2.06, "centre's_neighbours": [{"atoms": "Si2–Si5", "group": "SiH₃, which leaves", "length_ang": 3.353, "bond_order": 0.15, "charge": -0.29}, {"atoms": "Si2–F1", "group": "F", "length_ang": 1.596, "bond_order": 0.64, "charge": -0.57, "hydrogen_bonds_accepted": 0, "angle_from_the_leaving_atom": 81}, {"atoms": "Si2–F3", "group": "F", "length_ang": 1.609, "bond_order": 0.62, "charge": -0.59, "hydrogen_bonds_accepted": 0, "angle_from_the_leaving_atom": 169}, {"atoms": "Si2–F4", "group": "F", "length_ang": 1.594, "bond_order": 0.64, "charge": -0.56, "hydrogen_bonds_accepted": 0, "angle_from_the_leaving_atom": 68}, {"atoms": "Si2–O8", "group": "OH", "length_ang": 1.592, "bond_order": 0.84, "charge": -0.91, "hydrogen_bonds_accepted": 1, "angle_from_the_leaving_atom": 85}]}, {"point": "intermediate 2", "what": "an intermediate with the bond broken and a new group on the centre", "molecules": "SiHOF₃ + SiH₃⁻ + NH₄⁺ + 3 H₂O", "free_energy_at_25_C_kJ_per_mol": {"ωB97M-V": 31.3, "PBE0-D3(BJ)": 27.6, "r²SCAN-D4": 18.2, "LC-ωPBE-D3(BJ)": 43.9, "CCSD(T)": 40.4, "ωB97M-V in C-PCM": 38.1}, "energy_without_thermal_terms_by_ωB97M-V_kJ_per_mol": -28.9, "centre": "Si2", "centre's_charge": 2.11, "centre's_neighbours": [{"atoms": "Si2–Si5", "group": "SiH₃, which leaves", "length_ang": 4.184, "bond_order": 0, "charge": -0.29}, {"atoms": "Si2–F1", "group": "F", "length_ang": 1.59, "bond_order": 0.65, "charge": -0.57, "hydrogen_bonds_accepted": 0, "angle_from_the_leaving_atom": 62}, {"atoms": "Si2–F3", "group": "F", "length_ang": 1.59, "bond_order": 0.65, "charge": -0.57, "hydrogen_bonds_accepted": 0, "angle_from_the_leaving_atom": 164}, {"atoms": "Si2–F4", "group": "F", "length_ang": 1.593, "bond_order": 0.65, "charge": -0.57, "hydrogen_bonds_accepted": 0, "angle_from_the_leaving_atom": 70}, {"atoms": "Si2–O8", "group": "OH", "length_ang": 1.581, "bond_order": 0.87, "charge": -0.94, "hydrogen_bonds_accepted": 1, "angle_from_the_leaving_atom": 85}]}, {"point": "saddle 3", "what": "Between the two ends of its descents, H15 moves from O6 to O8 and H19 moves from O8 to Si5.", "unstable_mode_per_cm": "1018i", "that_mode_mostly_changes": ["O8–H19", "Si5–H19"], "free_energy_at_25_C_kJ_per_mol": {"ωB97M-V": 33.6, "PBE0-D3(BJ)": 26.9, "r²SCAN-D4": 12.1, "LC-ωPBE-D3(BJ)": 42.1, "CCSD(T)": 45.7, "ωB97M-V in C-PCM": 35.3}, "energy_without_thermal_terms_by_ωB97M-V_kJ_per_mol": -9.3, "centre": "Si2", "centre's_charge": 2.1, "centre's_neighbours": [{"atoms": "Si2–Si5", "group": "SiH₃, which leaves", "length_ang": 4.243, "bond_order": 0, "charge": -0.1}, {"atoms": "Si2–F1", "group": "F", "length_ang": 1.593, "bond_order": 0.64, "charge": -0.57, "hydrogen_bonds_accepted": 0, "angle_from_the_leaving_atom": 62}, {"atoms": "Si2–F3", "group": "F", "length_ang": 1.593, "bond_order": 0.65, "charge": -0.57, "hydrogen_bonds_accepted": 0, "angle_from_the_leaving_atom": 168}, {"atoms": "Si2–F4", "group": "F", "length_ang": 1.594, "bond_order": 0.65, "charge": -0.57, "hydrogen_bonds_accepted": 0, "angle_from_the_leaving_atom": 76}, {"atoms": "Si2–O6", "group": "OH", "length_ang": 1.577, "bond_order": 0.89, "charge": -0.96, "hydrogen_bonds_accepted": 1, "angle_from_the_leaving_atom": 79}], "other_changing_bonds": [{"atoms": "Si5–H19", "length_ang": 1.935, "bond_order": 0.46}, {"atoms": "O6–H15", "length_ang": 1.11, "bond_order": 0.51}, {"atoms": "O8–H15", "length_ang": 1.329, "bond_order": 0.32}, {"atoms": "O8–H19", "length_ang": 1.161, "bond_order": 0.47}]}, {"point": "the products' complex", "molecules": "SiH₂O₂F₃⁻ + SiH₄ + NH₄⁺ + 2 H₂O", "free_energy_at_25_C_kJ_per_mol": {"ωB97M-V": -149.1, "PBE0-D3(BJ)": -128.9, "r²SCAN-D4": -147.3, "LC-ωPBE-D3(BJ)": -142.9, "CCSD(T)": -139.1, "ωB97M-V in C-PCM": -147.0}, "energy_without_thermal_terms_by_ωB97M-V_kJ_per_mol": -213.7, "centre": "Si2", "centre's_charge": 2.0, "centre's_neighbours": [{"atoms": "Si2–Si5", "group": "SiH₄, which leaves", "length_ang": 4.31, "bond_order": 0, "charge": 0.57}, {"atoms": "Si2–F1", "group": "F", "length_ang": 1.691, "bond_order": 0.5, "charge": -0.65, "hydrogen_bonds_accepted": 0}, {"atoms": "Si2–F3", "group": "F", "length_ang": 1.641, "bond_order": 0.59, "charge": -0.61, "hydrogen_bonds_accepted": 0}, {"atoms": "Si2–F4", "group": "F", "length_ang": 1.713, "bond_order": 0.5, "charge": -0.66, "hydrogen_bonds_accepted": 0}, {"atoms": "Si2–O6", "group": "OH", "length_ang": 1.675, "bond_order": 0.68, "charge": -0.88, "hydrogen_bonds_accepted": 1}, {"atoms": "Si2–O8", "group": "OH", "length_ang": 1.674, "bond_order": 0.68, "charge": -0.88, "hydrogen_bonds_accepted": 1}]}], "barrier": {"at_25_C_kJ_per_mol": {"ωB97M-V": 74.5, "PBE0-D3(BJ)": 72.9, "r²SCAN-D4": 71.9, "LC-ωPBE-D3(BJ)": 91.1, "CCSD(T)": 75.4, "ωB97M-V in C-PCM": 73.9}, "range_over_the_methods_kJ_per_mol": 19.2, "that_range_as_percent_of_ωB97M-V's_barrier": 26, "by_ωB97M-V_it_runs": "from intermediate 1 to saddle 2", "its_parts_by_ωB97M-V_kJ_per_mol": {"energy_in_a_vacuum": 69.1, "the_continuum": 17.6, "zero_point_energy": -9.6, "thermal_enthalpy": 0.3, "minus_T_times_entropy": -2.9}, "the_same_rise_by_the_structures'_B3LYP-D4_kJ_per_mol": 90.2}, "rates": [{"celsius": 25, "barrier_by_ωB97M-V_kJ_per_mol": 74.5, "log10_of_the_rate_per_second_with_1_mol_per_L_of_etchant": {"ωB97M-V": -0.3, "PBE0-D3(BJ)": 0.0, "r²SCAN-D4": 0.2, "LC-ωPBE-D3(BJ)": -3.2, "CCSD(T)": -0.4, "ωB97M-V in C-PCM": -0.1}, "log10_of_the_dilute_rate_constant_from_the_separate_reactants_by_ωB97M-V_L_per_mol_s": 5.2}, {"celsius": 80, "barrier_by_ωB97M-V_kJ_per_mol": 74.1, "log10_of_the_rate_per_second_with_1_mol_per_L_of_etchant": {"ωB97M-V": 1.9, "PBE0-D3(BJ)": 2.2, "r²SCAN-D4": 2.3, "LC-ωPBE-D3(BJ)": -0.5, "CCSD(T)": 1.8, "ωB97M-V in C-PCM": 2.0}}], "another_path": {"mechanism": "associative: the centre takes a new group, and the bond breaks afterwards", "points": ["the reactants' complex", "saddle 1", "intermediate 1", {"point": "saddle 4", "what": "Between the two ends of its descents, Si2–Si5 breaks and H21 moves from O9 to Si5.", "unstable_mode_per_cm": "185i", "that_mode_mostly_changes": ["Si5–H21", "Si2–Si5"], "free_energy_at_25_C_kJ_per_mol": {"ωB97M-V": 43.9, "PBE0-D3(BJ)": 45.2, "r²SCAN-D4": 41.3, "LC-ωPBE-D3(BJ)": 59.8, "CCSD(T)": 55.6, "ωB97M-V in C-PCM": 48.1}, "energy_without_thermal_terms_by_ωB97M-V_kJ_per_mol": -17.7, "centre": "Si2", "centre's_charge": 2.06, "centre's_neighbours": [{"atoms": "Si2–Si5", "group": "SiH₃, which leaves", "length_ang": 3.268, "bond_order": 0.18, "charge": -0.25}, {"atoms": "Si2–F1", "group": "F", "length_ang": 1.605, "bond_order": 0.63, "charge": -0.58, "hydrogen_bonds_accepted": 0, "angle_from_the_leaving_atom": 176}, {"atoms": "Si2–F3", "group": "F", "length_ang": 1.594, "bond_order": 0.64, "charge": -0.56, "hydrogen_bonds_accepted": 0, "angle_from_the_leaving_atom": 76}, {"atoms": "Si2–F4", "group": "F", "length_ang": 1.593, "bond_order": 0.65, "charge": -0.57, "hydrogen_bonds_accepted": 0, "angle_from_the_leaving_atom": 81}, {"atoms": "Si2–O9", "group": "OH", "length_ang": 1.619, "bond_order": 0.78, "charge": -0.89, "hydrogen_bonds_accepted": 1, "angle_from_the_leaving_atom": 76}], "other_changing_bonds": [{"atoms": "Si5–H21", "length_ang": 2.457, "bond_order": 0.11}]}, "the products' complex"], "barrier_at_25_C_kJ_per_mol": {"ωB97M-V": 75.2, "PBE0-D3(BJ)": 73.9, "r²SCAN-D4": 77.6, "LC-ωPBE-D3(BJ)": 92.6, "CCSD(T)": 74.8, "ωB97M-V in C-PCM": 74.1}}, "net_reaction": {"about": "That bond's reaction with the neutral reagent, between separate molecules in the continuum with no explicit water, each at 1 mol/L but for water, which is pure. Against eight measured equilibria, ωB97M-V's net reactions are 28 kJ/mol (109%) too favourable for the four in which HF replaces a borate's OH, and 6 (47%) off on average for the rest.", "smiles": "F[Si](F)(F)[SiH3] + O >> O[Si](F)(F)F + [SiH4]", "free_energy_at_25_C_kJ_per_mol": {"ωB97M-V": -119.7, "PBE0-D3(BJ)": -102.6, "r²SCAN-D4": -118.1, "LC-ωPBE-D3(BJ)": -106.5, "CCSD(T)": -119.0, "ωB97M-V in C-PCM": -124.4}, "energy_without_thermal_terms_by_ωB97M-V_kJ_per_mol": -105.2}, "other_saddles_or_held_points": {"about": "These are the structures' own B3LYP-D4 energies, with no thermal terms, above the reactants' complex. None is on the paths above.", "list": [{"between": ["intermediate 1", "an adduct"], "is_a_saddle": true, "energy_kJ_per_mol": -33.2, "changing_bonds_ang": ["Si–O 2.63"]}, {"between": ["the products' complex", "an intermediate with the bond broken and a new group on the centre"], "is_a_saddle": true, "energy_kJ_per_mol": 7.1, "changing_bonds_ang": ["Si–H 2.10", "O–H 1.16", "O–H 1.26", "O–H 1.07"]}, {"between": ["intermediate 1", "an intermediate with the bond broken and a new group on the centre"], "is_a_saddle": true, "energy_kJ_per_mol": 41.0, "changing_bonds_ang": ["Si–Si 3.20", "Si–O 1.83"]}, {"between": ["an intermediate with the bond broken and a new group on the centre", "an adduct"], "is_a_saddle": true, "energy_kJ_per_mol": 41.2, "changing_bonds_ang": ["Si–Si 3.21"]}, {"between": ["the products' complex", "an adduct"], "is_a_saddle": true, "energy_kJ_per_mol": 44.1, "changing_bonds_ang": ["Si–Si 3.27", "Si–H 2.32"]}]}, "starts_in_the_search": 7859, "series": ["Si–SiH₃, with F or SiH₃ on the centre, in which what changes is the number of SiH₃ groups on the centre", "Si–SiH₃, with H or F on the centre, in which what changes is the number of F groups on the centre", "Si–SiH₃, with OH or F on the centre, in which what changes is the number of F groups on the centre", "MF₃–M′H₃, in which what changes is the elements M and M′", "SiF₃ bound to a larger piece of Si or SiGe, in which what changes is the group that leaves", "SiF₃ bound to a substituted Si, in which what changes is the group that leaves", "SiF₃ bound to a dopant, in which what changes is the group that leaves", "SiF₃–SiH₃ with each etchant"], "structures_ang": {"the separate cluster": ["F 1.771 1.424 -0.032", "Si 0.214 1.066 0.100", "F -0.516 1.972 -1.004", "F -0.239 1.682 1.509", "Si -0.243 -1.211 -0.113", "H 0.232 -1.633 -1.451", "H 0.488 -1.914 0.967", "H -1.707 -1.386 0.023"], "the reactants' complex": ["F -2.244 0.483 1.623", "Si -1.152 -0.682 1.351", "F -1.425 -1.633 2.626", "F 0.239 0.056 1.663", "Si -1.518 -1.699 -0.699", "O 2.740 -1.702 -0.506", "N -0.760 3.429 0.706", "O -0.642 1.227 -0.872", "O 0.745 -2.622 1.108", "O 1.961 0.740 -1.419", "H -1.883 -3.117 -0.452", "H -2.662 -1.031 -1.369", "H -0.315 -1.627 -1.551", "H 3.553 -1.545 -0.004", "H 2.467 -0.809 -0.842", "H -1.718 3.642 0.998", "H -0.228 3.255 1.563", "H 1.484 -2.333 0.515", "H -0.704 2.069 -0.309", "H -1.202 1.393 -1.645", "H -0.382 4.286 0.295", "H 0.560 -3.539 0.858", "H 0.996 0.924 -1.264", "H 2.088 0.837 -2.374"], "saddle 1": ["F -2.561 0.116 -1.930", "Si -1.978 -0.731 -0.684", "F -1.664 0.226 0.578", "F -3.420 -1.308 -0.138", "Si -0.779 -2.693 -1.070", "O 1.824 0.294 0.382", "N 0.978 -1.360 2.397", "O 1.224 2.922 1.112", "O -0.568 2.992 -0.990", "O -0.068 0.251 -1.376", "H 0.434 -2.694 -0.221", "H -1.610 -3.883 -0.764", "H -0.385 -2.713 -2.500", "H 1.711 1.216 0.710", "H 1.529 -0.302 1.143", "H 1.306 -2.319 2.258", "H -0.044 -1.400 2.404", "H -0.297 3.515 -1.760", "H 1.930 3.574 0.989", "H 0.604 3.066 0.356", "H 1.268 -1.085 3.338", "H -0.430 2.056 -1.256", "H 0.280 0.040 -2.257", "H 0.716 0.220 -0.720"], "intermediate 1": ["F 0.867 -1.348 0.286", "Si 0.231 -0.419 1.669", "F 1.364 0.734 1.312", "F -0.298 0.510 3.002", "Si 0.791 -2.277 2.990", "O -1.800 2.386 0.129", "N 1.699 0.336 -1.753", "O -1.230 -0.195 0.898", "O -0.756 1.608 -2.253", "O -1.684 -0.951 -1.707", "H 2.263 -2.509 2.957", "H 0.398 -2.158 4.422", "H 0.150 -3.512 2.457", "H -1.258 3.004 0.643", "H -1.628 1.499 0.528", "H 2.425 0.961 -1.387", "H 1.458 -0.372 -1.030", "H 2.050 -0.128 -2.597", "H 0.841 0.889 -1.986", "H -1.385 -0.085 -2.068", "H -0.971 2.194 -2.994", "H -1.134 2.029 -1.437", "H -1.325 -0.591 -0.003", "H -1.070 -1.603 -2.078"], "saddle 2": ["F 1.225 1.254 1.804", "Si -0.153 0.600 2.273", "F -0.822 1.826 3.071", "F 0.093 -0.441 3.455", "Si 1.391 -2.181 1.213", "O -1.978 2.387 -0.601", "N 1.783 0.390 -1.066", "O -1.239 0.265 1.159", "O -0.672 0.821 -2.397", "O -1.419 -1.316 -0.869", "H 1.964 -3.109 0.143", "H 2.397 -2.496 2.312", "H 0.270 -3.100 1.680", "H -1.882 1.710 0.100", "H -2.935 2.495 -0.718", "H 2.495 0.001 -1.694", "H 2.140 1.260 -0.655", "H 1.581 -0.305 -0.293", "H 0.910 0.588 -1.606", "H -1.163 -0.670 -1.571", "H -1.197 1.488 -1.884", "H -0.797 1.025 -3.336", "H -1.203 -0.444 0.431", "H -0.788 -2.047 -0.951"], "intermediate 2": ["F 1.529 -0.164 -3.042", "Si 1.849 -0.900 -1.670", "F 3.035 -1.916 -1.974", "F 2.475 0.206 -0.710", "Si -0.663 2.444 -1.560", "O 0.555 -1.683 1.808", "N 0.393 1.149 1.525", "O 0.623 -1.674 -1.038", "O -1.658 -0.687 -0.793", "O -2.157 -1.149 1.864", "H 0.714 3.057 -1.786", "H -1.055 2.285 -3.024", "H -1.420 3.737 -1.282", "H 0.716 -1.952 0.882", "H 1.201 -2.161 2.350", "H -0.036 1.347 0.583", "H 0.516 0.121 1.662", "H 1.303 1.618 1.583", "H -0.223 1.521 2.256", "H -0.354 -1.274 -0.950", "H -1.924 -0.822 0.153", "H -1.443 0.287 -0.876", "H -2.734 -1.911 2.023", "H -1.243 -1.478 2.017"], "saddle 3": ["F 0.256 -1.177 1.646", "Si 0.022 -2.110 0.376", "F 1.329 -3.011 0.240", "F -1.132 -3.124 0.798", "Si -3.169 0.410 1.586", "O -0.267 -1.318 -0.956", "N 0.925 1.973 0.462", "O -1.330 0.872 -0.855", "O 1.966 -0.759 -2.546", "O 2.977 0.185 -0.173", "H -2.812 1.161 2.855", "H -4.661 0.677 1.542", "H -3.178 -1.007 2.124", "H 0.085 1.689 -0.091", "H -0.772 -0.329 -0.967", "H 0.704 1.907 1.461", "H 1.729 1.333 0.236", "H 1.178 2.941 0.240", "H -2.081 0.745 0.021", "H -1.842 1.122 -1.643", "H 2.360 -1.575 -2.891", "H 1.132 -1.042 -2.112", "H 3.846 0.599 -0.283", "H 2.736 -0.162 -1.068"], "the products' complex": ["F 1.660 -0.844 1.196", "Si 1.861 0.831 1.064", "F 3.083 0.776 2.158", "F 2.062 2.527 0.941", "Si -1.749 1.716 -1.118", "O 0.299 1.026 1.638", "N -1.311 -1.249 1.651", "O 2.244 0.633 -0.554", "O -1.102 -2.233 -0.956", "O 1.290 -1.466 -2.020", "H -2.670 2.141 -2.202", "H -2.502 0.901 -0.135", "H -1.197 2.920 -0.450", "H -0.752 -0.366 1.700", "H 0.000 1.942 1.726", "H -2.293 -1.054 1.869", "H -0.945 -1.921 2.333", "H -1.235 -1.654 0.684", "H 2.415 1.457 -1.033", "H 1.644 -0.695 -1.512", "H -1.106 -3.201 -0.999", "H -0.236 -1.960 -1.356", "H -0.647 0.914 -1.696", "H 1.186 -1.142 -2.928"], "saddle 4": ["F -1.201 -0.674 -3.192", "Si -0.002 0.099 -2.456", "F 0.903 -1.111 -1.948", "F 0.725 0.831 -3.670", "Si 2.384 1.576 -0.781", "O -2.546 -0.088 0.477", "N 0.906 -0.953 1.623", "O -1.071 0.780 2.652", "O -0.783 1.020 -1.378", "O -1.126 -2.469 0.371", "H 2.796 2.919 -0.202", "H 3.513 1.405 -1.782", "H 2.955 0.689 0.323", "H -2.081 0.382 -0.248", "H -3.493 0.051 0.323", "H 0.283 -0.246 2.081", "H 1.425 -1.478 2.333", "H 0.294 -1.599 1.073", "H -1.704 0.563 1.928", "H -0.896 1.729 2.557", "H -0.070 1.509 -0.881", "H 1.572 -0.468 1.003", "H -1.750 -1.708 0.342", "H -1.034 -2.758 -0.549"]}, "run_times": ["search by a learned potential (OrbMol-v2) plus a model of solvation (24 atoms): 701 s on 32 vCPUs (AMD EPYC).", "convergence of saddles, with the descents to their ends, by B3LYP-D4 in C-PCM water, in PySCF, 9 runs (24 atoms): 550 to 826 s each on 8 vCPUs (AMD EPYC, Intel Xeon).", "relaxation of the lowest candidates by B3LYP-D4 in C-PCM water, in PySCF, 5 runs (24 atoms): 38 to 630 s each on 8 vCPUs (AMD EPYC, Intel Xeon).", "vibrations by B3LYP-D4 in C-PCM water, in PySCF, 8 runs (24 atoms): 522 to 973 s each on 16 vCPUs (AMD EPYC, Intel Xeon).", "def2-TZVPD single points in PySCF, in four functionals in SMD water, and in ωB97M-V also in C-PCM and a vacuum, 15 runs (3 to 24 atoms): 18 to 1,239 s each on 4 vCPUs (AMD EPYC, Intel Xeon).", "search by a learned potential (OrbMol-v2) plus a model of solvation, 4 runs (3 to 8 atoms): 10 to 93 s each on 4 vCPUs (AMD EPYC).", "relaxation of the lowest candidates by B3LYP-D4 in C-PCM water, in PySCF, 5 runs (3 to 16 atoms): 15 to 155 s each on 4 vCPUs (AMD EPYC).", "vibrations by B3LYP-D4 in C-PCM water, in PySCF, 5 runs (3 to 16 atoms): 7 to 267 s each on 4 vCPUs (AMD EPYC, Intel Xeon).", "search by a learned potential (OrbMol-v2) plus a model of solvation (16 atoms): 433 s on 16 vCPUs (AMD EPYC)."]}